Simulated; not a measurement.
{"series": "Zn through sheets with a six-atom hole (one ring)", "what_changes": "the sheet", "about": "These values are gathered from the members' own records, and the series may have further members that aren't given here. A pair of members is compared in the methods that have both. The methods disagree on it if two put it in opposite orders, each by more than any stated margin, and it's otherwise too close to tell if one is within that margin. Signs are counted likewise. A percentage is null where the mean size is within the margin. Agreement between methods doesn't show that they're right.", "quantities": [{"quantity": "the barrier for one neutral atom to pass through, from where it lands on the upper face (0 where it falls into the opening; a low one can hide a deep trap, as it leaves out the energy to get away), in eV", "methods_and_checks": ["Plane-wave PAW DFT in our DFT code, on a neutral, free-standing sheet. r²SCAN+rVV10 (in TaS₂ and NbS₂, rev-vdW-DF2) relaxed the minima and paths, which the learned potential PET-MAD-S 1.6 proposed, and the other functionals are single points at its structures. The barriers are unchecked, as we found no measured one for a metal's passage through a known opening. Against related measurements, mostly on supported sheets or bulk crystals, r²SCAN+rVV10 missed two of our marks. Taking a top under the free atom's energy plus 0.3 eV as passable, it gave 4 of 5 reported outcomes (3 of them inferred with DFT's help), but not the only one that was blocked, Au at bilayer silica. For K on graphene it gave a binding 46% (0.46 eV) stronger, and a height just over 7% lower, than those on graphite, against marks of 25% and 7%. It met our marks on 6 bond lengths in graphene's holes (1.2% off on average; 4 are EXAFS fits of N-doped carbon powders) and on adatoms' sites and magnetism (5 of 6 right, but not Co's site). The search can miss a lower path or minimum. A second one, with other random starts and twice the effort, moved 5 of 58 random cases' barriers by over 0.1 eV: one down by 0.4 eV (53%), and four up by 8 to 14%. Another learned potential led DFT to a barrier over 0.1 eV lower in 2 of 27 (by 4 to 5%), and to such a deeper minimum in 1 of 28 (by 7% of its binding). Cells about twice as large moved 10 barriers by 0.05 eV on average (1.5% of their mean, but 45% of the smallest), and their binding energies by up to 7%, though the cases that depend most on the k-mesh weren't among them. In 4 cases VASP, on the same structures, differed by up to 0.02 eV in the barrier (at most 8%) and up to 0.13 eV in the binding energy (29% of that one)."], "members": [{"member": "graphene", "note": "From above the atom relaxes as far as it does from below, so no barrier was found on the way in. What holds it back is the depth of its minimum. In r²SCAN+rVV10 the opening holds the atom 3.5 eV more tightly than the perfect sheet does, so getting away costs more than passing.", "r²SCAN+rVV10": 0.0}, {"member": "monolayer h-BN", "note": "From above the atom relaxes as far as it does from below, so no barrier was found on the way in. What holds it back is the depth of its minimum. In r²SCAN+rVV10 the opening holds the atom 2.3 eV more tightly than the perfect sheet does, so getting away costs more than passing.", "r²SCAN+rVV10": 0.0}]}, {"quantity": "the atom's binding energy in the deepest minimum that was found at the opening with the sheet's atoms in their places, from the free atom (positive where it binds), in eV", "methods_and_checks": ["Plane-wave PAW DFT in our DFT code, on a neutral, free-standing sheet. r²SCAN+rVV10 (in TaS₂ and NbS₂, rev-vdW-DF2) relaxed the minima and paths, which the learned potential PET-MAD-S 1.6 proposed, and the other functionals are single points at its structures. The barriers are unchecked, as we found no measured one for a metal's passage through a known opening. Against related measurements, mostly on supported sheets or bulk crystals, r²SCAN+rVV10 missed two of our marks. Taking a top under the free atom's energy plus 0.3 eV as passable, it gave 4 of 5 reported outcomes (3 of them inferred with DFT's help), but not the only one that was blocked, Au at bilayer silica. For K on graphene it gave a binding 46% (0.46 eV) stronger, and a height just over 7% lower, than those on graphite, against marks of 25% and 7%. It met our marks on 6 bond lengths in graphene's holes (1.2% off on average; 4 are EXAFS fits of N-doped carbon powders) and on adatoms' sites and magnetism (5 of 6 right, but not Co's site). The search can miss a lower path or minimum. A second one, with other random starts and twice the effort, moved 5 of 58 random cases' barriers by over 0.1 eV: one down by 0.4 eV (53%), and four up by 8 to 14%. Another learned potential led DFT to a barrier over 0.1 eV lower in 2 of 27 (by 4 to 5%), and to such a deeper minimum in 1 of 28 (by 7% of its binding). Cells about twice as large moved 10 barriers by 0.05 eV on average (1.5% of their mean, but 45% of the smallest), and their binding energies by up to 7%, though the cases that depend most on the k-mesh weren't among them. In 4 cases VASP, on the same structures, differed by up to 0.02 eV in the barrier (at most 8%) and up to 0.13 eV in the binding energy (29% of that one)."], "members": [{"member": "graphene", "r²SCAN+rVV10": 3.62, "HSE06+rVV10": 3.75, "rev-vdW-DF2": 3.59, "RPBE": 3.09}, {"member": "monolayer h-BN", "r²SCAN+rVV10": 2.47, "HSE06+rVV10": 2.44, "rev-vdW-DF2": 2.08, "RPBE": 1.66}], "agreement": {"margin": 0.1, "all methods": {"on_each_member's_sign": {"agree": 2, "disagree": 0}, "on_each_pair's_order": {"agree": 1, "disagree": 0}}, "HSE06+rVV10 against r²SCAN+rVV10": {"on_each_member's_sign": {"agree": 2, "disagree": 0}, "on_each_pair's_order": {"agree": 1, "disagree": 0}, "mean_difference": 0.05, "mean_absolute_difference_as_percent_of_the_mean_size": 2.6, "mean_absolute_difference_in_changes_between_members_as_percent_of_their_mean_size": 13.9}, "rev-vdW-DF2 against r²SCAN+rVV10": {"on_each_member's_sign": {"agree": 2, "disagree": 0}, "on_each_pair's_order": {"agree": 1, "disagree": 0}, "mean_difference": -0.21, "mean_absolute_difference_as_percent_of_the_mean_size": 6.9, "mean_absolute_difference_in_changes_between_members_as_percent_of_their_mean_size": 31.3}, "RPBE against r²SCAN+rVV10": {"on_each_member's_sign": {"agree": 2, "disagree": 0}, "on_each_pair's_order": {"agree": 1, "disagree": 0}, "mean_difference": -0.67, "mean_absolute_difference_as_percent_of_the_mean_size": 22.0, "mean_absolute_difference_in_changes_between_members_as_percent_of_their_mean_size": 24.3}}}]}